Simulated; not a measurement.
{"formula": "Y8Te", "space_group": "P-62m", "property": "a calculation that gave no result", "of": {"calculation": "magnetocrystalline anisotropy", "settings": {"functional": "r2SCAN", "self-consistent": false}}, "method": {"name": "magnetocrystalline anisotropy, for the crystal as relaxed in r²SCAN", "program": "dft"}, "caution": "The crystal's structure or ground state is in some doubt; see the notes after the results.", "structure": {"cell": {"a": 9.306, "c": 3.854}, "sites": [["Y", "2c", "1/3", "2/3", 0], ["Y", "3f", 0.2682, 0, 0], ["Y", "3g", 0.6104, 0, 0.5], ["Te", "1b", 0, 0, 0.5]], "relaxed_in": "r²SCAN", "starting_structure": "a calculated one from the Open Quantum Materials Database"}, "ground_state": {"method": "r²SCAN", "program": "dft", "energy_above_hull_meV_per_atom": 16, "magnetic_order": "antiferromagnetic"}, "notes_on_the_results": {"notes": ["The anisotropy is not settled, since the spins' response to spin–orbit coupling could not be solved.", "The remaining notes are on the crystal's structure and ground state.", "DFT often gives a metal weak moments that the real one lacks, so this one's may not be real."]}, "run_times": {"this_calculation": ["r²SCAN single point with force-theorem magnetic anisotropy, stopped by an error, 2 runs (9 atoms, 160 k-points, spin-polarised): 77 s to 2.7 min each on 16 vCPUs (AMD EPYC)."]}}